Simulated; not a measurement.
{"formula": "K2PbNpS4", "space_group": "P2/m", "property": "electric field gradients and quadrupole couplings", "method": {"name": "r²SCAN+rVV10", "program": "dft", "known_error": "In our tests on 74 crystals, none a known magnet or with a U, 83 quadrupole couplings lay typically 10% from the measured ones, but small ones can be far off, and in four salts with nearly degenerate d orbitals Fe's Mössbauer splittings were mostly 1.6 to 3 times too large."}, "notes": ["The gradients are for atoms at rest. Vzz is the tensor's principal value of largest size. A coupling is the size of eQVzz/h, for the isotope's tabulated quadrupole moment Q (Stone, IAEA, INDC(NDS)-0833, 2021). A site's number counts its element's sites in the structure's order.", "Spin–orbit coupling is left out, which can move the gradients at and beside Pb and Np. In our tests it moved some heavy elements' by next to nothing, and Bi's in Bi₂Se₃ by over half.", "We haven't compared a gradient at Pb with measurement, so the known error doesn't cover it.", "The gradients are those of the magnetic state, whose order, uneven filling of the orbitals or slight distortion can give a site a gradient or an asymmetry that the structure's symmetry forbids. Where it makes a site's atoms differ, the largest is given. An NQR line leaves out the hyperfine field of that order, which would split it.", "The remaining notes are on the crystal's structure and ground state.", "A partly filled 5f shell has several states in r²SCAN, and a calculation can end in one that is up to 0.1 eV per atom above the lowest, with another gap and another ranking of the magnetic orders.", "The ground state's moments on neptunium are the spins alone, without the orbital moments that spin–orbit coupling brings. The real moments on neptunium, and their order, may be quite different, or they may vanish.", "r²SCAN puts the filled 5f levels of neptunium too high and the empty ones too low, so the real gap may be much wider than r²SCAN's.", "r²SCAN+rVV10 can choose the wrong magnetic order, or give one to a crystal that really has none."], "values": {"sites": {"K1": {"Vzz_1e21_V_per_m2": -1.07, "asymmetry": 0.41, "Vzz_axis": "at 41° to its shortest bond (to S)", "isotope": "39K", "quadrupole_coupling_size_MHz": 1.57, "highest_NQR_line_MHz": 0.806}, "K2": {"Vzz_1e21_V_per_m2": -1.76, "asymmetry": 0.46, "Vzz_axis": "at 43° to its shortest bond (to S)", "isotope": "39K", "quadrupole_coupling_size_MHz": 2.56, "highest_NQR_line_MHz": 1.32}, "Pb": {"Vzz_1e21_V_per_m2": 3.53, "asymmetry": 0.1}, "Np": {"Vzz_1e21_V_per_m2": null}, "S1": {"Vzz_1e21_V_per_m2": -1.85, "asymmetry": 0.53, "isotope": "33S", "quadrupole_coupling_size_MHz": 3.1, "highest_NQR_line_MHz": 1.62}, "S2": {"Vzz_1e21_V_per_m2": 1.61, "asymmetry": 0.7, "isotope": "33S", "quadrupole_coupling_size_MHz": 2.69, "highest_NQR_line_MHz": 1.45}}}, "structure": {"cell": {"a": 7.297, "b": 4.14, "c": 7.56, "beta": 107.89}, "sites": [["K", "1a", 0, 0, 0], ["K", "1e", 0.5, 0.5, 0], ["Pb", "1f", 0, 0.5, 0.5], ["Np", "1g", 0.5, 0, 0.5], ["S", "2m", 0.2656, 0, 0.7098], ["S", "2n", 0.2838, 0.5, 0.2948]], "relaxed_in": "r²SCAN+rVV10", "starting_structure": "a calculated one from the Alexandria database"}, "ground_state": {"method": "r²SCAN+rVV10", "program": "dft", "energy_above_hull_meV_per_atom": 0, "magnetic_order": "antiferromagnetic"}, "notes_on_the_results": {"notes": ["In 10²¹ V/m², Vzz comes out as +15.1 (asymmetry 0.45) at Np. That isn't given as a value, since the f shell may be partly filled, and this calculation can't be relied on for which of its orbitals are filled."]}, "run_times": {"this_property": ["r²SCAN+rVV10 single point with electric field gradients (16 atoms, 84 k-points, spin-polarised): 31 s on 16 vCPUs (AMD EPYC)."]}}